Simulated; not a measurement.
{"series": "Capture at the (0/-1) level of S_O in β-Ga₂O₃, alone and with a neighbouring defect", "what_changes": "the neighbour", "about": "These values are gathered from the members' own records, and the series may have further members that aren't given here. A pair of members is compared in the methods that have both. The methods disagree on it if two put it in opposite orders, each by more than any stated margin, and it's otherwise too close to tell if one is within that margin. Signs are counted likewise. A percentage is null where the mean size is within the margin. Agreement between methods doesn't show that they're right.", "quantities": [{"quantity": "the level above the valence band, in eV", "methods_and_checks": ["DFT, in supercells of 120 to 224 sites, with the screened hybrid HSE06, r²SCAN with 1/ε∞ of exact exchange (DD-r²SCAN), the middle-range hybrid HISS and plain r²SCAN. Each has its own band edges and its own curves, along the line between the two charges' minima. A small v is a vacancy. HSE06's levels passed their lab check, missing 55 measured ones, mostly in Si, Ge and GaN, by 0.13 eV on average (10% of the gap), while HISS's and r²SCAN's failed it. HSE06's differences within a host missed by 0.14 eV, nearly their own mean size, its only three in oxides were about 0.4 eV too shallow, and no gate oxide or silicon nitride was checked."], "members": [{"member": "S_O–v_Ga", "note": "It lies on site 1 of Ga's 2 kinds (4 O at a mean 1.84 Å in the crystal) and site 3 of O's 3 kinds (3 Ga at a mean 1.87 Å in the crystal). Its own record has further notes. The search for starts, in HSE06 or r²SCAN, met a state well under its own lowest S_O–v_Ga(0), at this charge or another, in which the host had rearranged further or another defect had formed. That state wasn't taken as a start. The search for starts, in HSE06 or r²SCAN, met a state well under its own lowest S_O–v_Ga(-1), at this charge or another, in which the host had rearranged further or another defect had formed. That state wasn't taken as a start.", "HSE06": 2.94, "DD-r²SCAN": 3.66, "HISS": 3.55, "r²SCAN": 2.15}, {"member": "Li_Ga–S_O", "note": "It lies on site 1 of Ga's 2 kinds (4 O at a mean 1.84 Å in the crystal) and site 1 of O's 3 kinds (3 Ga at a mean 1.91 Å in the crystal). -1 is never the stable charge. Its own record has further notes. In Li_Ga–S_O(0), Li has left its site.", "HSE06": 2.55, "DD-r²SCAN": 3.07, "HISS": 3.12, "r²SCAN": 1.47}, {"member": "Be_Ga–S_O", "note": "It lies on site 1 of Ga's 2 kinds (4 O at a mean 1.84 Å in the crystal) and site 1 of O's 3 kinds (3 Ga at a mean 1.91 Å in the crystal). 0 is never the stable charge.", "HSE06": 1.95, "DD-r²SCAN": 2.68, "HISS": 2.6, "r²SCAN": 1.21}, {"member": "Mg_Ga–S_O", "note": "It lies on site 1 of O's 3 kinds (3 Ga at a mean 1.91 Å in the crystal) and site 2 of Ga's 2 kinds (6 O at a mean 2.00 Å in the crystal). 0 is never the stable charge. Its own record has further notes.", "HSE06": 1.69, "DD-r²SCAN": 2.36, "HISS": 2.24, "r²SCAN": 0.96}, {"member": "Fe_Ga–S_O", "note": "It lies on site 1 of O's 3 kinds (3 Ga at a mean 1.91 Å in the crystal) and site 2 of Ga's 2 kinds (6 O at a mean 2.00 Å in the crystal).", "HSE06": 3.58, "DD-r²SCAN": 4.38, "HISS": 3.92, "r²SCAN": 2.99}, {"member": "S_O–Zn_Ga", "note": "It lies on site 1 of Ga's 2 kinds (4 O at a mean 1.84 Å in the crystal) and site 1 of O's 3 kinds (3 Ga at a mean 1.91 Å in the crystal). 0 is never the stable charge.", "HSE06": 1.7, "DD-r²SCAN": 2.43, "HISS": 2.31, "r²SCAN": 1.01}], "agreement": {"margin": 0.03, "all methods": {"on_each_member's_sign": {"agree": 6, "disagree": 0}, "on_each_pair's_order": {"agree": 14, "disagree": 0, "too_close_to_tell": 1}}, "DD-r²SCAN against HSE06": {"on_each_member's_sign": {"agree": 6, "disagree": 0}, "on_each_pair's_order": {"agree": 14, "disagree": 0, "too_close_to_tell": 1}, "mean_difference": 0.695, "mean_absolute_difference_as_percent_of_the_mean_size": 28.9, "mean_absolute_difference_in_changes_between_members_as_percent_of_their_mean_size": 11.5}, "HISS against HSE06": {"on_each_member's_sign": {"agree": 6, "disagree": 0}, "on_each_pair's_order": {"agree": 14, "disagree": 0, "too_close_to_tell": 1}, "mean_difference": 0.555, "mean_absolute_difference_as_percent_of_the_mean_size": 23.1, "mean_absolute_difference_in_changes_between_members_as_percent_of_their_mean_size": 12.9}, "r²SCAN against HSE06": {"on_each_member's_sign": {"agree": 6, "disagree": 0}, "on_each_pair's_order": {"agree": 14, "disagree": 0, "too_close_to_tell": 1}, "mean_difference": -0.77, "mean_absolute_difference_as_percent_of_the_mean_size": 32.1, "mean_absolute_difference_in_changes_between_members_as_percent_of_their_mean_size": 20.0}}}, {"quantity": "the mean of the two charges' relaxation energies, in eV", "methods_and_checks": ["DFT, in supercells of 120 to 224 sites, with the screened hybrid HSE06, r²SCAN with 1/ε∞ of exact exchange (DD-r²SCAN), the middle-range hybrid HISS and plain r²SCAN. Each has its own band edges and its own curves, along the line between the two charges' minima. A small v is a vacancy. These missed their lab check: 20 in HSE06, mostly in GaN, were too large by 0.17 eV on average (53% of their mean), as an offset and not a factor, though changes within a host were good to 28%."], "members": [{"member": "S_O–v_Ga", "note": "It lies on site 1 of Ga's 2 kinds (4 O at a mean 1.84 Å in the crystal) and site 3 of O's 3 kinds (3 Ga at a mean 1.87 Å in the crystal). Its own record has further notes.", "HSE06": 1.26, "DD-r²SCAN": 1.34, "HISS": 1.38, "r²SCAN": 1.11}, {"member": "Li_Ga–S_O", "note": "It lies on site 1 of Ga's 2 kinds (4 O at a mean 1.84 Å in the crystal) and site 1 of O's 3 kinds (3 Ga at a mean 1.91 Å in the crystal). -1 is never the stable charge. Its own record has further notes. In Li_Ga–S_O(0), Li has left its site. HSE06's, DD-r²SCAN's, HISS's and r²SCAN's rest on an extended curve.", "HSE06": 2.66, "DD-r²SCAN": 2.97, "HISS": 3.18, "r²SCAN": 2.21}, {"member": "Be_Ga–S_O", "note": "It lies on site 1 of Ga's 2 kinds (4 O at a mean 1.84 Å in the crystal) and site 1 of O's 3 kinds (3 Ga at a mean 1.91 Å in the crystal). 0 is never the stable charge.", "HSE06": 1.03, "DD-r²SCAN": 1.1, "HISS": 1.14, "r²SCAN": 0.89}, {"member": "Mg_Ga–S_O", "note": "It lies on site 1 of O's 3 kinds (3 Ga at a mean 1.91 Å in the crystal) and site 2 of Ga's 2 kinds (6 O at a mean 2.00 Å in the crystal). 0 is never the stable charge. Its own record has further notes. r²SCAN's rests on an extended curve.", "DD-r²SCAN": 1.15, "HISS": 1.17, "r²SCAN": 0.95}, {"member": "Fe_Ga–S_O", "note": "It lies on site 1 of O's 3 kinds (3 Ga at a mean 1.91 Å in the crystal) and site 2 of Ga's 2 kinds (6 O at a mean 2.00 Å in the crystal). r²SCAN's rests on an extended curve.", "HSE06": 0.81, "DD-r²SCAN": 0.87, "HISS": 0.89, "r²SCAN": 0.67}, {"member": "S_O–Zn_Ga", "note": "It lies on site 1 of Ga's 2 kinds (4 O at a mean 1.84 Å in the crystal) and site 1 of O's 3 kinds (3 Ga at a mean 1.91 Å in the crystal). 0 is never the stable charge.", "HSE06": 1.01, "DD-r²SCAN": 1.09, "HISS": 1.13, "r²SCAN": 0.82}]}, {"quantity": "the classical barrier to capturing an electron, in eV, where the level is in the gap and the curves give one under 2.5", "methods_and_checks": ["DFT, in supercells of 120 to 224 sites, with the screened hybrid HSE06, r²SCAN with 1/ε∞ of exact exchange (DD-r²SCAN), the middle-range hybrid HISS and plain r²SCAN. Each has its own band edges and its own curves, along the line between the two charges' minima. A small v is a vacancy. These missed their lab check: half of 16 in HSE06 were 0.12 to 2.3 eV where the measured activation energy is under 0.09, so a high one doesn't show that the real capture is slow."], "members": [{"member": "S_O–v_Ga", "note": "It lies on site 1 of Ga's 2 kinds (4 O at a mean 1.84 Å in the crystal) and site 3 of O's 3 kinds (3 Ga at a mean 1.87 Å in the crystal). Its own record has further notes.", "HSE06": 0.0, "DD-r²SCAN": 0.04, "HISS": 0.03, "r²SCAN": 0.02}, {"member": "Li_Ga–S_O", "note": "It lies on site 1 of Ga's 2 kinds (4 O at a mean 1.84 Å in the crystal) and site 1 of O's 3 kinds (3 Ga at a mean 1.91 Å in the crystal). -1 is never the stable charge. Its own record has further notes. In Li_Ga–S_O(0), Li has left its site."}, {"member": "Be_Ga–S_O", "note": "It lies on site 1 of Ga's 2 kinds (4 O at a mean 1.84 Å in the crystal) and site 1 of O's 3 kinds (3 Ga at a mean 1.91 Å in the crystal). 0 is never the stable charge."}, {"member": "Mg_Ga–S_O", "note": "It lies on site 1 of O's 3 kinds (3 Ga at a mean 1.91 Å in the crystal) and site 2 of Ga's 2 kinds (6 O at a mean 2.00 Å in the crystal). 0 is never the stable charge. Its own record has further notes."}, {"member": "Fe_Ga–S_O", "note": "It lies on site 1 of O's 3 kinds (3 Ga at a mean 1.91 Å in the crystal) and site 2 of Ga's 2 kinds (6 O at a mean 2.00 Å in the crystal).", "HSE06": 0.01, "DD-r²SCAN": 0.03}, {"member": "S_O–Zn_Ga", "note": "It lies on site 1 of Ga's 2 kinds (4 O at a mean 1.84 Å in the crystal) and site 1 of O's 3 kinds (3 Ga at a mean 1.91 Å in the crystal). 0 is never the stable charge."}]}, {"quantity": "the classical barrier to capturing a hole, in eV, where the level is in the gap and the curves give one under 2.5", "methods_and_checks": ["DFT, in supercells of 120 to 224 sites, with the screened hybrid HSE06, r²SCAN with 1/ε∞ of exact exchange (DD-r²SCAN), the middle-range hybrid HISS and plain r²SCAN. Each has its own band edges and its own curves, along the line between the two charges' minima. A small v is a vacancy. These missed their lab check: half of 16 in HSE06 were 0.12 to 2.3 eV where the measured activation energy is under 0.09, so a high one doesn't show that the real capture is slow."], "members": [{"member": "S_O–v_Ga", "note": "It lies on site 1 of Ga's 2 kinds (4 O at a mean 1.84 Å in the crystal) and site 3 of O's 3 kinds (3 Ga at a mean 1.87 Å in the crystal). Its own record has further notes. DD-r²SCAN's and HISS's rest on an extended curve."}, {"member": "Li_Ga–S_O", "note": "It lies on site 1 of Ga's 2 kinds (4 O at a mean 1.84 Å in the crystal) and site 1 of O's 3 kinds (3 Ga at a mean 1.91 Å in the crystal). -1 is never the stable charge. Its own record has further notes. In Li_Ga–S_O(0), Li has left its site.", "HSE06": 0.09, "r²SCAN": 0.0}, {"member": "Be_Ga–S_O", "note": "It lies on site 1 of Ga's 2 kinds (4 O at a mean 1.84 Å in the crystal) and site 1 of O's 3 kinds (3 Ga at a mean 1.91 Å in the crystal). 0 is never the stable charge. HSE06's, DD-r²SCAN's and r²SCAN's rest on an extended curve.", "r²SCAN": 0.06}, {"member": "Mg_Ga–S_O", "note": "It lies on site 1 of O's 3 kinds (3 Ga at a mean 1.91 Å in the crystal) and site 2 of Ga's 2 kinds (6 O at a mean 2.00 Å in the crystal). 0 is never the stable charge. Its own record has further notes. HSE06's, DD-r²SCAN's, HISS's and r²SCAN's rest on an extended curve.", "r²SCAN": 0.01}, {"member": "Fe_Ga–S_O", "note": "It lies on site 1 of O's 3 kinds (3 Ga at a mean 1.91 Å in the crystal) and site 2 of Ga's 2 kinds (6 O at a mean 2.00 Å in the crystal)."}, {"member": "S_O–Zn_Ga", "note": "It lies on site 1 of Ga's 2 kinds (4 O at a mean 1.84 Å in the crystal) and site 1 of O's 3 kinds (3 Ga at a mean 1.91 Å in the crystal). 0 is never the stable charge. HSE06's, DD-r²SCAN's, HISS's and r²SCAN's rest on an extended curve.", "r²SCAN": 0.03}]}]}